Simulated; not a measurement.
{"formula": "Na2CdUCl8", "space_group": "P2/m", "property": "effective masses", "method": {"name": "r²SCAN+U without spin–orbit coupling or phonons, as the bare bands' conductivity masses, averaged over each edge's carriers at 300 K", "program": "The DFT code and BoltzTraP2 26.3.1"}, "notes": ["A carrier's mass is the harmonic mean over directions.", "The distance to the next band is the least at one k-point, among the states within 0.1 eV of the edge.", "A density-of-states mass is that of one band with both spins which would hold as many carriers.", "The moments are held in their order, which a real crystal may have lost at 300 K. Another order, even of nearly the same energy, can halve or double a heavy mass.", "Values are capped at 50 mₑ. A heavier mass is only rough, and the interpolation's noise can make it far too light.", "These masses can depend strongly on the U, and with the same U two codes differed by a quarter in one of our tests. Real carriers in such a crystal may hop as small polarons, which are left out.", "In reality an actinide's 5f bands are much changed by spin–orbit coupling and by correlation, which are left out, so the figures for any edge that is made of them are only a rough guide.", "Coordinates of k are in the reciprocal axes of the conventional cell.", "The remaining notes are on the crystal's structure and ground state.", "The ground state's moments on uranium are the spins alone, without the orbital moments that spin–orbit coupling brings. The real moments on uranium, and their order, may be quite different, or they may vanish.", "In our tests on UO₂, CeO₂ and CeF₃, the gap in r²SCAN+U was about 1 to 3 eV too narrow (against the measured gaps in Chen and Kaltsoyannis, J. Phys. Chem. C 126, 11426, 2022; Lukens et al., Chemical Science, 2023; and Itoh et al., Journal of Luminescence, 2009).", "r²SCAN+U can choose the wrong magnetic order, or give one to a crystal that really has none."], "caution": "Some of these results are doubtful; see the notes after them.", "structure": {"cell": {"a": 6.246, "b": 8.235, "c": 6.459, "beta": 93.94}, "sites": [["Na", "2i", 0, 0.2357, 0], ["Cd", "1g", 0.5, 0, 0.5], ["U", "1h", 0.5, 0.5, 0.5], ["Cl", "2m", 0.2491, 0, 0.19], ["Cl", "2n", 0.2343, 0.5, 0.1694], ["Cl", "4o", 0.2732, 0.2636, 0.6594]], "relaxed_in": "r²SCAN+U (U = 1 eV on uranium)", "starting_structure": "a calculated one from the Alexandria database"}, "values": {"electron_mass_mₑ": 23, "electron_masses_by_direction_mₑ": {"at 2° from [101]": 14, "along b": 21, "along [10−1]": "over 50"}, "electron_density_of_states_mass_mₑ": 9.9, "effective_density_of_conduction_states_at_300_K_per_cm3": 7.8e+20, "conduction_bottom_at": "zone-boundary point k = (0, 0.5, 0)", "distance_to_the_next_conduction_band_of_its_spin_eV": 0.0, "distance_to_the_conduction_bottom_of_the_other_spin_eV": 0.93, "hole_mass_mₑ": 31, "hole_masses_by_direction_mₑ": {"at 3° from c": 16, "at 3° from the normal to the bc plane": 40, "along b": "over 50"}, "hole_density_of_states_mass_mₑ": 11, "effective_density_of_valence_states_at_300_K_per_cm3": 9.8e+20, "valence_top_at": "zone-boundary point k = (0.5, 0.5, −0.5)", "distance_to_the_next_valence_band_of_its_spin_eV": 0.0, "distance_to_the_valence_top_of_the_other_spin_eV": 0.87}, "ground_state": {"method": "r²SCAN+U", "program": "dft", "energy_above_hull_meV_per_atom": 29, "magnetic_order": "ferromagnetic", "kind_of_order_is_decided_in_this_method": false}, "notes_on_the_results": {"notes": ["Electrons, whose edge lies at the zone-boundary point k = (0, 0.5, 0): 13.8 mₑ at 2° from [101], 21.2 along b and 97 along [10−1], with a harmonic mean of 23.1. Their density-of-states mass, that of one band with both spins which would hold as many carriers as all their valleys do, is 9.89 mₑ. At the edge's own wavevector, the next band of its spin lies 0.15 eV higher. Among the states within 0.1 eV of the edge, that vertical distance falls to zero. The other spin's edge lies about 0.93 eV higher.", "Holes, whose edge lies at the zone-boundary point k = (0.5, 0.5, −0.5): 16.3 mₑ at 3° from c, 40.0 at 3° from the normal to the bc plane and 84 along b, with a harmonic mean of 30.5. Their density-of-states mass, that of one band with both spins which would hold as many carriers as all their valleys do, is 11.5 mₑ. At the edge's own wavevector, the next band of its spin lies 0.12 eV lower. Among the states within 0.1 eV of the edge, that vertical distance falls to zero. The other spin's edge lies about 0.87 eV lower.", "The gap of these bands, 1.85 eV, is well under HSE06's, 3.25, so their edges may be other states than the real ones, or have other shapes.", "The remaining notes are on the crystal's structure and ground state.", "The magnetic order is undecided, since the lowest states are too close to rank with confidence."], "on_the_method": {"known_error": "We have no test on magnets or on bands as narrow as its electrons' and holes', whose masses depend strongly on the functional and the U, and whose real carriers often hop as small polarons."}}, "run_times": {"this_property": ["r²SCAN+U single point with band energies, 4 runs (12 atoms, 128 k-points, spin-polarised): from 63 s (bands at 320 k-points) to 94 s (bands at 293 k-points) on 16 vCPUs (Intel Xeon), summing to 4.9 min.", "BoltzTraP2, band interpolation and Boltzmann transport (12 atoms, 4 bands, 311 irreducible k-points): 2 s on 4 vCPUs (AMD EPYC).", "Together these used 79 vCPU-minutes."]}}